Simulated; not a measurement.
{"material": "amorphous Si₅₄N₂₅H₂₁ at 2.555 g/cm³", "nominal_atomic_percent": {"H": 21.0, "N": 25.0, "Si": 54.0}, "how_its_cells_were_made": "Learned potentials (NEPs) cooled 6 melts of about 117 atoms (starting temperature 3000 to 3400 K) at 7.5 to 120 K/ps, at the stated density. Of several coolings of each, the amorphous one of lowest energy was annealed by the learned potential PET-MAD. The amorphous ones were 6 from NEP89. VASP, in r²SCAN+rVV10 without spin, then relaxed each glass's atoms at 0 K. Springs hindered gas molecules from forming while it was hot. The density is an input. So fast a quench leaves far more dangling bonds than a real film has, and the composition may really crystallise or unmix.", "cell": "Number 5 of 6. One cell's values scatter about the glass's.", "atoms_in_the_cell": {"H": 24, "N": 30, "Si": 64}, "structure": {"method": "A learned potential's quench, last relaxed in r²SCAN+rVV10 by our DFT code.", "cubic_cell_side_angstrom": 11.337, "positions_angstrom": {"H": [[5.18, 5.14, 10.06], [10.43, 5.77, 1.35], [7.49, 0.91, 10.03], [8.77, 8.31, 3.36], [1.9, 8.75, 5.74], [8.29, 7.15, 1.59], [6.57, 0.26, 8.3], [10.43, 7.01, 3.11], [10.93, 9.08, 4.22], [10.41, 2.66, 1.18], [2.9, 0.03, 7.85], [0.26, 2.7, 7.57], [10.77, 2.77, 9.75], [9.24, 1.49, 10.9], [8.74, 10.28, 1.12], [4.05, 0.96, 9.81], [10.61, 1.1, 7.77], [4.62, 0.11, 7.06], [1.36, 7.24, 1.25], [3.52, 0.59, 0.97], [11.2, 10.53, 2.95], [0.32, 4.73, 2.77], [4.64, 10.3, 9.0], [0.7, 1.97, 2.82]], "N": [[7.16, 2.35, 0.94], [3.08, 3.81, 9.51], [2.09, 10.43, 10.21], [6.97, 9.31, 9.51], [6.21, 8.26, 0.54], [0.25, 7.73, 7.4], [0.42, 0.36, 0.75], [4.16, 3.87, 0.72], [1.61, 2.87, 0.56], [10.46, 5.79, 9.13], [8.87, 4.09, 10.88], [3.67, 7.94, 10.56], [6.65, 5.25, 0.9], [9.58, 8.4, 9.35], [2.74, 8.54, 8.27], [5.86, 11.14, 0.16], [10.5, 6.2, 0.43], [3.93, 9.39, 1.51], [10.88, 9.1, 0.62], [11.31, 3.68, 7.54], [9.08, 10.57, 7.15], [1.46, 1.44, 9.58], [0.69, 10.49, 7.06], [8.01, 6.66, 10.42], [10.67, 10.79, 9.66], [5.6, 2.56, 10.04], [4.48, 6.59, 1.81], [6.51, 7.38, 3.63], [0.85, 7.79, 10.11], [8.47, 10.02, 0.17]], "Si": [[10.93, 6.72, 6.14], [5.49, 0.57, 3.29], [9.85, 9.59, 10.6], [2.45, 9.29, 2.43], [9.44, 5.67, 10.52], [1.64, 3.07, 10.16], [10.24, 1.3, 4.87], [3.59, 7.31, 5.14], [4.52, 3.85, 10.4], [8.59, 0.82, 6.46], [2.65, 5.3, 8.6], [10.59, 10.96, 7.93], [6.84, 9.73, 11.15], [9.87, 3.65, 4.78], [4.6, 10.97, 1.35], [3.51, 1.81, 3.49], [6.05, 7.04, 7.84], [10.97, 7.44, 8.95], [5.96, 2.76, 8.33], [8.11, 4.34, 6.36], [7.82, 3.95, 0.9], [0.42, 4.63, 8.9], [4.31, 9.49, 5.03], [8.43, 9.85, 3.89], [4.9, 4.17, 3.77], [9.33, 2.66, 10.01], [7.89, 7.87, 9.18], [6.56, 1.22, 5.32], [1.81, 4.93, 3.0], [5.01, 6.5, 3.55], [7.34, 1.67, 2.55], [0.71, 0.12, 10.43], [0.36, 1.97, 1.37], [8.42, 9.25, 6.18], [2.84, 3.33, 1.69], [4.77, 1.57, 6.74], [2.82, 0.38, 9.27], [3.66, 5.4, 6.48], [0.22, 4.52, 6.05], [6.07, 8.99, 6.51], [1.48, 8.9, 7.13], [8.62, 4.55, 3.05], [0.42, 10.21, 1.62], [8.12, 6.76, 3.86], [7.24, 6.86, 0.58], [2.72, 2.03, 5.71], [4.51, 7.97, 0.73], [2.28, 4.21, 5.14], [6.0, 10.23, 8.42], [5.11, 4.97, 1.62], [0.23, 7.53, 0.36], [8.65, 6.81, 6.16], [2.27, 8.78, 9.92], [2.12, 7.21, 3.4], [6.97, 3.34, 4.24], [3.87, 7.27, 8.92], [1.03, 0.29, 5.7], [8.22, 2.59, 7.95], [5.85, 4.82, 7.11], [9.27, 0.42, 2.92], [0.0, 7.65, 4.11], [6.49, 1.4, 10.98], [6.23, 9.08, 3.82], [2.62, 10.92, 4.1]]}}, "density": {"method": "It's an input.", "g_per_cm3": 2.56}, "pressure": {"method": "The static pressure at that density, in r²SCAN+rVV10 by our DFT code.", "known_error": "It was within 1.5 GPa of VASP's in 19 films. It depends on the quench, and isn't a prediction of a deposited film's stress.", "gpa": 4.1}, "thermal_conductivity": {"method": "Calculated by the harmonic theory of Allen and Feldman, in r²SCAN+rVV10 without spin, by our plane-wave PAW DFT code. That relaxed the cell's atoms again at its volume, to 0.003 eV/Å, and found its force constants by perturbation theory, at 500 eV and the k-point (¼, ¼, ¼). They were interpolated to 4×4×4 wavevectors. The long-ranged forces of the Born charges are left out in this cell, where the filled and empty levels at that k-point, which may be a defect's, lie within 0.5 eV, and the levels there are smeared by 0.05 eV. A mode's diffusivity sums its couplings to the others by the heat flux, and we gave that sum's delta function a Gaussian's standard deviation of 1.4 meV, which is four spacings of the lower half of the modes. The modes have Bose–Einstein statistics, and the structure is frozen at every temperature. Anharmonicity, the long free paths of sound waves, any electrons' heat and a film's interfaces are left out.", "known_error": "It failed its check, and can read far too low. For 17 films of silicon nitride, silicon and carbon at room temperature, it gave a median 0.7 of the measured value, and 0.4 to 1.0 for eight in ten. It told them apart no better than one constant does. Hydrogenated silicon came out at a third of the measured value, and a bulk diamond-like carbon at under a tenth. Three carbon films read 0.8 to 1.5 at room temperature, and 0.4 to 0.9 at 100 K.", "cautions": ["Some of these results are doubtful; see the notes after them."], "at_300_k_w_per_m_k": 0.795, "along_x_y_and_z_at_300_k_w_per_m_k": [0.832, 0.884, 0.67], "by_temperature_w_per_m_k": {"100 K": 0.409, "150 K": 0.571, "200 K": 0.676, "250 K": 0.747, "300 K": 0.795, "400 K": 0.855, "500 K": 0.888, "600 K": 0.909}, "notes_on_the_results": {"cautions": ["In this cell, halving or doubling the Gaussian changes the value at 100 K by 14%."]}}, "run_times": ["r²SCAN+rVV10 relaxation, perturbation theory and Allen–Feldman sums in our DFT code (118 atoms): 599 s on 16 vCPUs (AMD EPYC)."]}